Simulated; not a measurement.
{"property": "formation energy and charge levels of a defect in a 2D semiconductor or insulator", "host": "monolayer GeS (puckered)", "formula": "GeS", "defect": "Cd on a site of Ge", "symbol": "Cd_Ge", "series": ["Atoms on a site of Ge, in monolayer GeS, with what is put in changing", "Monolayers with Cd on the site of a cation, with the host changing"], "method": "Plane-wave PAW DFT in our DFT code, on a free-standing monolayer that repeats only in its plane, with no symmetry and no vibrations. r²SCAN+rVV10 made 74 rough relaxations in a cell of 48 sites at one k-point, from different sites, remade bonds, random moves and net spins, and from the lowest neutral shapes among 120 relaxations in a learned potential. The search had no starts from the learned potential PET-MAD. In 3,051 other cases its starts gave a neutral form over 0.1 eV (4% of a typical gap) below the other first starts' in 1.0%, and such a form of another defect in 2.4%. That test covered only neutral states. r²SCAN+rVV10 relaxed the lowest few at each charge in the main cell of 100 sites at Γ, and HSE06, which has no dispersion here, relaxed the lowest few of those, and each charge's shape at the next. r²SCAN+rVV10 also tried HSE06's lowest. rev-vdW-DF2 relaxed only r²SCAN+rVV10's lowest, or failing that HSE06's. Each of these three functionals has its own lattice, which is held. Forces were brought under 0.025 eV/Å. The charges from −2 to +2 were tried. The screened hybrid is a single point on HSE06's structure. It is r²SCAN with a share of exact exchange that follows the sheet's calculated screening, from 12% at short range to 100% at long range. Spin–orbit coupling is only in the values that name it, which are single points with any moment along the normal. Each listed charge's lowest state in the main cell was tested by our DFT code's search for lower electronic states. A charged cell is corrected to a lone defect by our own form of the dielectric-slab correction (after Komsa and others, Phys. Rev. X 4, 031044), with r²SCAN+rVV10's static polarisabilities and the far atoms' potentials.", "lab_check_and_known_error": "This kind missed its lab check for levels, sites and ionisation energies, and passed it for the type of doping. The levels were measured by tunnelling in Mo and W dichalcogenides on substrates, while these sheets are free, and are themselves uncertain by 0.1 to 0.35 eV. With spin–orbit shifts added, HSE06's one-electron levels missed 21 measured depths by 0.30 eV on average (14% of the gap, against a mark of 10%), mostly by being shallower, and ordered 87% of clearly different pairs rightly. Its charge transition levels missed 12 by 0.29 eV (15%), the screened hybrid's by 0.27 (14%), and both ordered only 55% rightly. HSE06 had the measured type of doping in 24 of 26 cases, and the site, shape or spin in 10 of 14, some of them measured on thicker crystals, and two hosts' ionisation energies missed by 3% on average. Before doubtful measurements were set aside those were 25 of 29, 10 of 15 and, for three hosts, 6%. No formation energy was checked against a measurement. In r²SCAN+rVV10, and mostly in Mo and W dichalcogenides, a cell about twice as large moved formation energies and levels by 0.02 eV on average (under 1% of the mean energy or gap), though a shallow carrier's can move by 0.2. In that functional VASP repeated 49 formation energies to 0.02 eV on average (0.7% of their mean size), and 99 levels to under 0.01 eV (0.3% of the gap). In 59 cases from across this kind, a search with three times the starts found an HSE06 state that was over 0.1 eV lower (4% of a typical gap) at 10 of 195 charges, by up to 0.85 eV, though at none in a Mo or W dichalcogenide.", "definitions": "A defect counts as named while its guests stay near their sites and no other atom leaves its own by most of a bond. Other defects of the same atoms, such as swaps, weren't searched in full. Charge transition levels are thermodynamic, between the lowest shapes and spins found at each charge, and include the weakly screened energy of charging a sheet in vacuum. Of the band gaps, only the screened hybrid's and G₀W₀'s have that energy too, so a level just beyond another method's edge (a negative depth) can be inside a free sheet's gap. The screened hybrid's depths can be a few tenths of an eV too large, as its gap is mostly wider than G₀W₀'s and lacks spin–orbit coupling. A substrate or a dielectric would narrow the gap, and make donors and acceptors shallower. A carrier spreads over the cell if its mean weight on the outer half of the atoms is over 60% of that on all. A charge that is only such a carrier isn't counted, and a method that doesn't hold a charge has no value for its levels. A defect that is positive at mid-gap acts as a donor, and one that is negative as an acceptor, while a neutral one may still be a deep trap. There two charges are given where a level lies within 0.1 eV, and a neutral defect's spread carrier counts as given up. The screening length is 2π times the in-plane polarisability. One-electron levels are Kohn–Sham eigenvalues above that method's valence band, aligned by the far atoms with no charge correction. They're among the ten bands on either side of the last filled one, less those that spread over the cell. Without spin or spin–orbit coupling each holds two electrons. HSE06's solid reservoirs have r²SCAN+rVV10's cells, which are scaled to its own minimum unless they hold layers, chains or molecules. In a limit that is rich in one of the host's elements, the monolayer sets the other's, and no further compound is considered. A method in which the monolayer is unstable against its elements has no such limits. Heights count from the bent sheet, and nearest atoms are in Å from the defect's middle, with z along the normal. Moments are Hirshfeld's. A small v is a vacancy.", "notes": ["Cd_Ge(+2) bends or strains the whole cell, so its energy depends on the cell's size.", "Cd_Ge(+2) fits the model of its charge poorly, so its correction is less sure.", "Cd_Ge(+1) bends or strains the whole cell, so its energy depends on the cell's size.", "Cd_Ge(-1) ended with another shape in rev-vdW-DF2 than it started with.", "Cd_Ge(-2) fits the model of its charge poorly, so its correction is less sure.", "In the screened hybrid the charge +1 is stable over less than 0.15 eV, which is within the method's error.", "In HSE06 the charge -1 is stable over less than 0.15 eV, which is within the method's error.", "In the screened hybrid the charge -2 isn't listed as stable, since it's the lowest only at Fermi levels where the perfect sheet itself traps carriers, or within 0.05 eV of those."], "host_values": {"lattice_constants_Å": {"HSE06": [3.543, 4.653], "r²SCAN+rVV10": [3.533, 4.606], "rev-vdW-DF2": [3.67, 4.376]}, "bonds_in_HSE06_Å": {"Ge–S": [2.4, 2.41]}, "band_gap_eV": {"HSE06": 2.46, "screened hybrid": 3.46, "r²SCAN+rVV10": 1.98, "rev-vdW-DF2": 1.65, "r²SCAN+rVV10 with spin–orbit coupling": 1.96, "G₀W₀ from r²SCAN, on HSE06's structure": 3.44}, "valence_band_from_the_vacuum_eV": {"HSE06": -5.59, "screened hybrid": -6.14, "r²SCAN+rVV10": -5.34, "rev-vdW-DF2": -5.16, "r²SCAN+rVV10 with spin–orbit coupling": -5.34}, "static_screening_length_in_r²SCAN+rVV10_Å": 34.8, "carriers_trapped_by_the_perfect_sheet": {"about": "In the same cells and methods, the sheet with no defect was searched for a pair of holes or of electrons that traps itself, from joined atoms and broken bonds, and in HSE06 for a single carrier, from a few distortions. A positive depth means that they are lower trapped than in the band, and a negative one that the state is metastable. No barrier to trapping was calculated, and none of this was checked against a measurement.", "states": [{"carriers": "an electron", "structure_in_HSE06": "No bond is made or broken. The sheet bends by 0.1 Å across the cell. The largest moment is 0.28 μB, on Ge.", "transition": "(0/-1)", "below_the_conduction_band_eV": {"HSE06": -0.33, "screened hybrid": 0.19}}, {"carriers": "two electrons", "structure_in_HSE06": "One S lies 0.87 Å outwards and 0.64 Å sideways from a site of S, with 2 Ge at 2.31 Å. From it, that site's other neighbours are 1 Ge at 3.06 Å. Of the host's atoms, these have drawn apart: Ge–S from 2.41 to 3.12 Å and Ge–S from 2.41 to 3.13 Å. The sheet bends by 0.4 Å across the cell.", "transition": "(0/-2)", "below_the_conduction_band_eV": {"HSE06": -0.29, "screened hybrid": 0.2, "r²SCAN+rVV10": -0.5}}, {"carriers": "a hole", "structure_in_HSE06": "No bond is made or broken. The sheet bends by 0.2 Å across the cell. The largest moment is 0.40 μB, on Ge.", "transition": "(+1/0)", "above_the_valence_band_eV": {"HSE06": -0.45, "screened hybrid": 0.01}}, {"carriers": "two holes", "structure_in_HSE06": "One S lies 0.40 Å outwards and 1.13 Å sideways from a site of S, with 3 Ge at 2.27, 2.50 and 2.58 Å. From it, that site's other neighbours are 1 Ge at 4.03 Å. The sheet bends by 0.5 Å across the cell.", "transition": "(+2/0)", "above_the_valence_band_eV": {"HSE06": -0.61, "screened hybrid": -0.24, "r²SCAN+rVV10": -0.97}}]}, "formation_energy_eV_per_formula_unit": {"HSE06": -0.44, "r²SCAN+rVV10": -0.32, "rev-vdW-DF2": -0.46}}, "formation_energy_when_neutral_eV": {"from hcp Cd and diamond-structure Ge": {"HSE06": -0.28, "r²SCAN+rVV10": -0.28, "rev-vdW-DF2": -0.07}, "on the two limits": "They are lower bounds, since a guest's own compounds with the host's elements may form first, which can raise them by several eV.", "Ge-rich, with Cd from hcp Cd": {"HSE06": -0.28, "r²SCAN+rVV10": -0.28, "rev-vdW-DF2": -0.07}, "S-rich, with Cd from hcp Cd": {"HSE06": -0.73, "r²SCAN+rVV10": -0.6, "rev-vdW-DF2": -0.53}}, "charge_with_the_Fermi_level_at_mid_gap": {"HSE06": "0", "screened hybrid": "0", "r²SCAN+rVV10": "0", "rev-vdW-DF2": "0"}, "charges_stable_within_the_gap": {"HSE06": [0, -1], "screened hybrid": [1, 0, -1]}, "charge_transition_levels": [{"transition": "(+2/+1)", "caution": "Some of these results are doubtful; see the notes after them.", "from_the_vacuum_eV": {"HSE06": -6.1, "screened hybrid": -6.35}, "above_the_valence_band_eV": {"HSE06": -0.5, "screened hybrid": -0.21}, "below_the_conduction_band_eV": {"HSE06": 2.96, "screened hybrid": 3.67}, "notes_on_the_results": {"caution": ["In HSE06 and the screened hybrid the perfect sheet's own level for trapped holes is deeper than this one or within 0.2 eV of it, so in this step the defect holds them little better, if at all. At the charge +2 the carrier is lower when spread over the cell in r²SCAN+rVV10, where a higher state that holds it is counted."]}}, {"transition": "(+1/0)", "from_the_vacuum_eV": {"HSE06": -5.89, "screened hybrid": -5.97}, "above_the_valence_band_eV": {"HSE06": -0.3, "screened hybrid": 0.17}, "below_the_conduction_band_eV": {"HSE06": 2.76, "screened hybrid": 3.29}, "notes_on_the_results": {"caution": ["In HSE06 and the screened hybrid the perfect sheet's own level for trapped holes is deeper than this one or within 0.2 eV of it, so in this step the defect holds them little better, if at all."]}}, {"transition": "(0/-1)", "from_the_vacuum_eV": {"HSE06": -3.17, "screened hybrid": -3.26, "r²SCAN+rVV10": -3.24, "rev-vdW-DF2": -3.24, "r²SCAN+rVV10 with spin–orbit coupling": -3.24}, "above_the_valence_band_eV": {"HSE06": 2.42, "screened hybrid": 2.89, "r²SCAN+rVV10": 2.1, "rev-vdW-DF2": 1.92, "r²SCAN+rVV10 with spin–orbit coupling": 2.1}, "below_the_conduction_band_eV": {"HSE06": 0.03, "screened hybrid": 0.57, "r²SCAN+rVV10": -0.12, "rev-vdW-DF2": -0.26, "r²SCAN+rVV10 with spin–orbit coupling": -0.14}}, {"transition": "(-1/-2)", "from_the_vacuum_eV": {"HSE06": -2.84, "screened hybrid": -2.86, "r²SCAN+rVV10": -2.87, "rev-vdW-DF2": -2.84, "r²SCAN+rVV10 with spin–orbit coupling": -2.88}, "above_the_valence_band_eV": {"HSE06": 2.75, "screened hybrid": 3.29, "r²SCAN+rVV10": 2.46, "rev-vdW-DF2": 2.32, "r²SCAN+rVV10 with spin–orbit coupling": 2.46}, "below_the_conduction_band_eV": {"HSE06": -0.29, "screened hybrid": 0.17, "r²SCAN+rVV10": -0.48, "rev-vdW-DF2": -0.67, "r²SCAN+rVV10 with spin–orbit coupling": -0.5}, "notes_on_the_results": {"caution": ["In HSE06 and the screened hybrid the perfect sheet's own level for trapped electrons is deeper than this one or within 0.2 eV of it, so in this step the defect holds them little better, if at all."]}}], "agreement_of_the_methods": "HSE06, r²SCAN+rVV10 and rev-vdW-DF2 agree on the sign of the formation energy from the elements, and span 0.21 eV, or 75% of the largest. HSE06, screened hybrid, r²SCAN+rVV10 and rev-vdW-DF2 agree on its charge at mid-gap. From the vacuum, the 2 functionals' (+2/+1) levels span 0.25 eV, or 10% of HSE06's gap. From the vacuum, the 2 functionals' (+1/0) levels span 0.08 eV, or 3% of HSE06's gap. From the vacuum, the 4 functionals' (0/-1) levels span 0.09 eV, or 4% of HSE06's gap. From the vacuum, the 4 functionals' (-1/-2) levels span 0.03 eV, or 1% of HSE06's gap.", "states": [{"charge": 2, "method": "HSE06", "net_spin_μB": 0, "structure": "One S lies 0.36 Å outwards and 1.07 Å sideways from a site of S, with 3 Ge at 2.27, 2.51 and 2.53 Å. From it, that site's other neighbours are 1 Ge at 3.96 Å. One Cd lies 0.49 Å inwards and 0.40 Å sideways from a site of Ge, with 4 S at 2.50, 2.52, 2.56 and 2.89 Å. Those two sites are 6.14 Å apart. The sheet bends by 0.7 Å across the cell.", "Bader_charges_e": ["S -0.84", "Cd +0.97"], "one_electron_levels_in_the_gap_eV": {"HSE06": ["1.73: empty, 60% on Ge, 39% on S", "2.39: empty, 61% on Ge, 36% on S"], "r²SCAN+rVV10 with spin–orbit coupling": ["1.14 (×2): empty", "1.88 (×2): empty"]}, "charge_correction_eV": 2.57, "nearest_atoms": ["S -1.41 0.27 0.86", "Cd 3.39 -1.46 0.30", "S 5.17 -3.12 0.88", "Ge -0.45 -1.64 0.12", "S 1.28 -2.78 0.89", "Ge 0.05 2.32 1.13", "Ge -2.02 0.59 -1.55", "S 3.44 -0.80 -2.13", "S 1.84 0.99 0.30", "Ge -3.98 3.29 0.92", "S 5.17 1.12 0.38", "Ge -3.94 -1.63 0.83", "S -0.22 -1.05 -2.01", "S -0.20 3.37 -1.02", "S -2.07 -3.15 0.51", "Ge 5.11 -4.08 -1.33", "S -5.52 1.50 0.64", "S -3.84 -0.94 -1.48", "Ge 7.00 -1.61 0.89", "Ge 1.50 -4.15 -1.38", "Ge 1.67 0.74 -2.13", "Ge 5.37 0.65 -2.01"]}, {"charge": 1, "method": "HSE06", "net_spin_μB": 1, "structure": "One Cd lies 0.58 Å inwards and 0.31 Å sideways from a site of Ge, with 3 S at 2.48, 2.50 and 2.56 Å. The sheet bends by 0.6 Å across the cell.", "largest_moments_μB": ["Ge 0.43", "S 0.13", "S 0.10", "S 0.10", "S 0.06"], "Bader_charges_e": ["Cd +0.96"], "one_electron_levels_in_the_gap_eV": {"HSE06": ["0.74: down, empty, 50% on Ge, 50% on S"]}, "charge_correction_eV": 0.65, "nearest_atoms": ["Cd 0.00 0.00 0.33", "S -1.98 -1.54 0.83", "S 1.76 -1.68 0.91", "S -0.08 0.80 -2.02", "S 1.61 2.62 0.52", "S -1.85 2.59 0.47", "Ge 1.71 -2.59 -1.33", "Ge 3.54 -0.12 0.96", "Ge 1.85 2.23 -1.86", "Ge -1.88 -2.65 -1.41", "Ge -3.72 -0.17 0.48"]}, {"charge": 0, "method": "HSE06", "net_spin_μB": 0, "structure": "One Cd lies 0.61 Å inwards from a site of Ge, with 3 S at 2.46 and 2.50 (×2) Å. The sheet bends by 0.3 Å across the cell.", "Bader_charges_e": ["Cd +0.93"], "one_electron_levels_in_the_gap_eV": {"HSE06": [], "r²SCAN+rVV10 with spin–orbit coupling": []}, "nearest_atoms": ["Cd 0.00 0.00 0.48", "S 0.00 1.03 -1.76", "S -1.91 -1.52 0.98", "S 1.91 -1.52 0.98", "S 1.74 2.94 0.69", "S -1.75 2.94 0.69", "Ge 1.82 -2.34 -1.29", "Ge -1.82 -2.34 -1.29", "Ge -3.64 0.09 1.06", "Ge 3.64 0.09 1.06"]}, {"charge": -1, "method": "HSE06", "net_spin_μB": 1, "structure": "One Cd lies 0.46 Å inwards and 0.11 Å sideways from a site of Ge, with 4 S at 2.53 and 2.58 (×3) Å. Of the host's atoms, these have drawn apart: Ge–S from 2.41 to 3.37 Å. The sheet bends by 0.2 Å across the cell.", "largest_moments_μB": ["Ge 0.51", "Ge 0.06"], "Bader_charges_e": ["Cd +0.92"], "one_electron_levels_in_the_gap_eV": {"HSE06": ["1.33: up, filled, 69% on Ge, 28% on S"], "r²SCAN+rVV10 with spin–orbit coupling": ["1.25: filled"]}, "charge_correction_eV": 0.66, "nearest_atoms": ["Cd 0.00 0.00 0.75", "S -1.92 -1.62 1.05", "S 1.84 -1.80 1.03", "S 1.33 2.14 1.26", "S -0.09 0.85 -1.68", "S -1.95 2.76 0.89", "Ge 1.76 2.28 -1.09", "Ge -1.83 -2.37 -1.23", "Ge 3.58 -0.20 1.22", "Ge 1.78 -2.44 -1.25", "Ge -3.70 -0.05 1.15"], "next_states_found": [{"higher_by_eV": {"HSE06": 0.03}, "net_spin_μB": 1, "structure": "One Cd lies 0.19 Å outwards and 0.06 Å sideways from a site of Ge, with 3 S at 2.67 (×2) and 2.70 Å."}]}, {"charge": -2, "method": "HSE06", "net_spin_μB": 0, "structure": "One S lies 0.39 Å outwards and 1.04 Å sideways from a site of S, with 2 Ge at 2.39 Å and 1 Cd at 2.54 Å. From it, that site's other neighbours are 1 Ge at 3.51 Å. One Cd lies 0.49 Å inwards and 0.05 Å sideways from a site of Ge, with 4 S at 2.52, 2.54 and 2.58 (×2) Å. Those two sites are 3.54 Å apart. Of the host's atoms, these have drawn together: Ge–Ge from 3.54 to 2.59 Å. Of the host's atoms, these have drawn apart: Ge–S from 2.41 to 3.44 Å. The sheet bends by 0.3 Å across the cell.", "Bader_charges_e": ["S -0.92", "Cd +0.92"], "one_electron_levels_in_the_gap_eV": {"HSE06": ["0.02: filled, 60% on S, 39% on Ge", "1.18: filled, 74% on Ge, 25% on S"], "r²SCAN+rVV10 with spin–orbit coupling": ["0.01 (×2): filled", "1.11 (×2): filled"]}, "charge_correction_eV": 2.61, "nearest_atoms": ["S 0.30 0.37 1.40", "Cd -1.01 -1.70 0.72", "Ge 0.82 0.65 -0.92", "Ge -0.95 2.40 1.60", "S -2.89 -3.35 0.98", "Ge 2.60 3.01 1.29", "S -1.05 -0.71 -1.66", "S 0.81 -3.53 0.96", "S -0.96 3.42 -0.66", "Ge 2.54 -1.90 1.23", "S -2.91 1.10 0.99", "S 4.04 1.04 1.05", "Ge -2.83 -4.03 -1.31", "Ge -4.66 -1.77 1.15", "S 2.45 -1.18 -1.04", "Ge 0.77 -4.09 -1.33", "S 2.57 3.81 -0.96"]}], "run_times": ["r²SCAN+rVV10 single point in our DFT code (48 atoms): 17 s on 4 vCPUs (AMD EPYC).", "r²SCAN+rVV10 rough relaxations of the search, up to eight in turn, in our DFT code, 19 runs (48 atoms): 33 to 787 s each on 4 vCPUs (AMD EPYC 9755).", "relaxations with a learned potential, and not DFT (48 atoms): 2 s on one shared H100.", "r²SCAN+rVV10 single point in our DFT code, 6 runs (100 atoms): 32 to 116 s each on 16 vCPUs (AMD EPYC, AMD EPYC 9755, Intel Xeon, Intel Xeon 6975P-C).", "r²SCAN+rVV10 relaxation in our DFT code, 13 runs (100 atoms): 101 to 462 s each on 16 vCPUs (AMD EPYC 9755, Intel Xeon 6975P-C).", "HSE06 single point in our DFT code (100 atoms): 12 s on one H200.", "HSE06 relaxation in our DFT code, 16 runs (100 atoms): 13 to 34 s each on one H100.", "HSE06 search for a lower electronic state in our DFT code, 6 runs (100 atoms): 25 to 47 s each on one H100.", "r²SCAN+rVV10 search for a lower electronic state in our DFT code, 5 runs (100 atoms): 126 to 288 s each on 16 vCPUs (AMD EPYC 9755, Intel Xeon 6975P-C).", "screened hybrid single point in our DFT code (100 atoms): 23 s on one H200.", "screened hybrid single point with a search for a lower electronic state in our DFT code, 5 runs (100 atoms): 33 to 70 s each on one H100.", "rev-vdW-DF2 single point in our DFT code (100 atoms): 49 s on 16 vCPUs (Intel Xeon).", "rev-vdW-DF2 relaxation with a search for a lower electronic state in our DFT code, 5 runs (100 atoms): 103 to 493 s each on 16 vCPUs (AMD EPYC 9755, Intel Xeon Platinum 8488C).", "r²SCAN+rVV10 spin–orbit single point in our DFT code (100 atoms): 9 s on one H200.", "r²SCAN+rVV10 spin–orbit single point with a search for a lower electronic state in our DFT code, 4 runs (100 atoms): 11 to 29 s each on one H100."]}